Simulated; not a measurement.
{"formula": "SnSe", "space_group": "I4/m", "property": "relaxed structure and formation energy", "method": {"name": "r²SCAN+rVV10", "program": "dft", "known_error": "On crystals of molecules or chains in our tests, it missed measured formation enthalpies by 0.07 eV per atom and volumes by 3% on average. Its competing phases and elements may have used any of our builds. Put on one zero, their energies agreed within 0.13 meV per atom in nine of ten, but about one magnetic run in fifty ended in another state."}, "notes": ["A learned potential took the relaxation's first steps, and DFT finished it. No distortion of lower symmetry was looked for, except any that an order of spins or orbitals brings, so the crystal may be unstable against one.", "The values with spin–orbit coupling rest on a further run, with no atom moved. All the others leave it out.", "The hull is built from a list of measured and predicted phases of these elements, in the same method. Most of those were relaxed by a learned potential and then loosely by DFT, which in a few left the potential's cell as it was.", "The formation energy is relative to grey Sn and trigonal Se."], "caution": "Some of these results are doubtful; see the notes after them.", "structure": {"cell": {"a": 11.562, "c": 3.891}, "sites": [["Sn", "8h", 0.1081, 0.2121, 0], ["Se", "8h", 0.134, 0.6586, 0]], "relaxed_in": "r²SCAN+rVV10", "before_relaxation": {"source": "a calculated one from the Alexandria database", "space_group": "I4/m", "cell": {"a": 11.79, "c": 3.984}, "sites": [["Sn", "8h", 0.1093, 0.2145, 0], ["Se", "8h", 0.1345, 0.6605, 0]]}}, "values": {"formation_energy_eV_per_atom": -0.358, "energy_above_hull_meV_per_atom": 121, "cohesive_energy_eV_per_atom": 3.44, "band_gap_eV": 1.0, "gap_is_direct": false, "least_direct_gap_eV": 1.44, "density_g_per_cm3": 5.05, "volume_Å3_per_atom": 32.51, "magnetic_order": "none", "formation_energy_with_spin_orbit_eV_per_atom": -0.349, "band_gap_with_spin_orbit_eV": 0.99, "least_direct_gap_with_spin_orbit_eV": 1.33, "dimensions_of_bonding": 1, "is_polar": false, "nearest_neighbours_Å": {"Sn–Se": 2.7}, "neighbours": {"Sn": "4 Se (2 at 2.70, 1 at 2.85 and 1 at 3.17 Å) [SnSe₄, all to one side, with angles of 83, 90, 92 and 170°]", "Se": "4 Sn (2 at 2.70, 1 at 2.85 and 1 at 3.17 Å)"}, "shortest_distances_of_other_pairs_Å": {"Sn–Sn": 3.89}, "lowest_mixture_of_other_formulas": [{"formula": "Sn5Se6", "space_group": "C2/m", "share_of_atoms": 0.917, "formation_energy_eV_per_atom": -0.422, "structure_is_from": "Alexandria"}, {"formula": "Sn", "share_of_atoms": 0.083}], "energy_above_that_mixture_meV_per_atom": 30}, "measured": ["Measured on SnSe (orthorhombic distorted rocksalt): band gap 0.9 eV.", "Measured on SnSe (Pnma): band gap 0.86 eV (300 K, indirect).", "Measured on SnSe (orthorhombic GeS type, Pnma): band gap 0.9 eV.", "Measured on SnSe (Pnma): cohesive energy 619 kJ/mol (heats of formation).", "Measured on SnSe (Pnma): cohesive energy 3.21 eV per atom (heats of formation).", "Measured on SnSe (Pnma): density 6.2 g/cm³.", "Measured on SnSe (orthorhombic, Pnma): density 6.18 g/cm³.", "Measured on SnSe (Pnma): density 6.18 g/cm³ (theoretical (fully dense) density).", "Measured on SnSe (Pnma): formation enthalpy -89.96 kJ/mol, or -0.4662 eV/atom.", "Measured on SnSe (Pnma): formation enthalpy -91 kJ/mol, or -0.472 eV/atom.", "Measured on SnSe (Pnma): formation enthalpy -21.5 kcal/mol, or -0.466 eV/atom (298 K).", "Measured on SnSe (Pnma): smallest direct gap 1.3 eV.", "Measured on SnSe (orthorhombic (GeS-type, Pnma)): smallest direct gap 1.07 eV (single crystal, 20 K, photoreflectance).", "Measured on SnSe (orthorhombic layered Pmcn, Pnma): smallest direct gap 1.05 eV (300 K, polarised white-light reflection/transmission).", "Measured on SnSe (Fm-3m): volume 27.27 Å³/atom (diffraction)."], "notes_on_the_results": {"notes": ["Through its 4 Se, Sn shares edges with 2 Sn, and corners with 8 Sn (Sn–Se–Sn 80 to 133°).", "The strongest bonds, judged by their lengths, form chains, and the shortest contact between those is Sn–Se at 3.17 Å.", "The crystal lies 121 meV per atom above another structure of this formula, one from the Materials Project in space group Pnma. That structure has a formation energy of −0.478 eV per atom and 27.2 Å³ per atom, and is listed with 8 atoms in its primitive cell. On its own mesh of k-points, that structure's gap is 1.0 eV in r²SCAN+rVV10. The Materials Project or the COD lists a sample in that space group.", "No moments survive from a start with parallel spins.", "The band gap is indirect, from Γ to a point near k = (0.44, 0.2, 0.38). The least direct gap lies at a point near k = (0.46, 0.16, 0.34). Here k is in the reciprocal axes of the conventional cell.", "At its size, the gap in r²SCAN+rVV10 is typically 20 to 40% too narrow, by our tests, and can be under half the real one."]}, "run_times": {"relaxation_and_ground_state": ["The learned potential PET-MAD, first guess at the structure, which DFT may not use (8 atoms): 10 s on 4 vCPUs (Intel Xeon).", "r²SCAN+rVV10 single point, 2 runs (8 atoms): 7 s (24 k-points) and 12 s (48 k-points, spin-polarised) on 4 vCPUs (Intel Xeon).", "r²SCAN+rVV10 relaxation (8 atoms, 48 k-points, 9 steps): 28 s on 4 vCPUs (Intel Xeon).", "r²SCAN+rVV10 relaxation (8 atoms, 160 k-points, 7 steps): 11 s on 16 vCPUs (AMD EPYC).", "r²SCAN+rVV10 single point with band energies, 4 runs (8 atoms, 48 k-points): from 10 s (bands at 15 k-points) to 21 s (bands at 35 k-points) on 4 vCPUs (Intel Xeon), summing to 58 s.", "r²SCAN+rVV10+SOC single point with band energies (8 atoms, 24 k-points, bands at 11 k-points): 9 s on 16 vCPUs (AMD EPYC).", "Together these used 13 vCPU-minutes."]}}